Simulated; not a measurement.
{"property": "hyperfine couplings of a paramagnetic defect, as ESR and ENDOR would see them", "host": "wurtzite GaN", "formula": "GaN", "defect": "Li on a site of Ga", "symbol": "Li_Ga", "charge": 0, "spin_S": "1", "method": "Every coupling is calculated by DFT, and not measured, in the plane-wave PAW program VASP 6.6.1 (a patched build), with the tensors as in Szász, Hornos, Marsman and Gali (Phys. Rev. B 88, 075202). Each is under its method's name: the screened hybrid HSE06; DD-PBE0, an unscreened hybrid with a share of 1/ε∞ = 0.184 of exact exchange (with ε∞ from r²SCAN in our DFT code); the meta-GGA r²SCAN; or the GGA PBEsol. With less exact exchange a trapped carrier tends to spread further. The cell has 156 sites, on r²SCAN's lattice from our DFT code, with the Γ point alone, a cutoff of 435 eV and the PAW files Ga_d_GW, Li_sv_GW and N. The starting structure and the spin came from an earlier search over sites, shapes and spins, in r²SCAN and HSE06 in our DFT code. HSE06 relaxed it at that spin, aiming at forces under 0.05 eV/Å. Each method was then made self-consistent at that one structure and spin, from HSE06's orbitals. To show the one k-point's error, which is probably smaller in the hybrids, PBEsol was also run on a 2×2×2 Monkhorst–Pack mesh. The contact term includes VASP's perturbative term for the core's polarisation at N, which VASP finds with a GGA's potential in every method. It leaves out the frozen core's polarisation at Ga. No zero-field splitting is given, since this method can't give one for spins on heavier atoms or on separate anions. The calculation is scalar-relativistic, with no spin–orbit coupling, and so has no g shift and no orbital term. It has no vibrations either. Nuclear spins, moments and abundances are from EasySpin's table, after Stone (IAEA INDC(NDS)-0658 and 0650).", "lab_check": "For nuclei other than transition-metal guests' own, the method passed its check against 73 measured couplings of 45 centres: HSE06's median error in a coupling's size was 7%, with 65 within 30%. DD-PBE0's was 7%, r²SCAN's 10% and PBEsol's 19%. HSE06's median error in 16 measured quadrupole couplings' sizes was 8%, and 58 of 71 centres had the point group of their source's model. Signs weren't checked, and many of the measured values were read from abstracts or from others' tables. Another 8 measured centres have no finished calculation.", "known_error": "In tests in HSE06 on a few centres, the largest coupling of the atom with the most spin changed by up to 7% in a cell twice as large (5 centres, in SiC, AlN, Si₃N₄ and HfO₂), by up to 3% with a higher cutoff and finer grids (9 centres), and by under 1% when relaxed further (10). In the first two of those tests, weaker couplings changed by up to 11% and 6%. All of those were at the Γ point. For five more centres in smaller cells of InGaZnO₄, In₂O₃ and ZnO, three of them at a mean-value point, the higher cutoff and finer grids changed none by over 4%. In narrower gaps the spin reaches further, and the errors are larger: for Se⁺ in Si, in PBEsol, 512 sites on a mesh changed the nearest Si's coupling by about 20%, and a weaker one by over a factor of two. Each PAW file was tested on a few small radicals or free ions, against all-electron X2C in PySCF in the same functional, with the coupling's operator by our own code. Each isotope below has VASP's error in a for the worst test with s-like spin, and for the worst with pure p or d spin, whose a comes from polarisation alone, where there was such a test. Those errors are percentages of the all-electron HSE06 value, and a positive one lies on the side away from zero. With p or d spin, much of r²SCAN's and PBEsol's difference from HSE06 in a is this error in the core's treatment, so b and the atoms' spins compare the functionals more fairly. The field gradients weren't tested in that way. Quadrupole couplings of B, Zn, Ga, Ge and In may be somewhat off. Searching 61 defects again, with three times the random moves, found a lower state at 7 of their 183 stable charges (4%).", "definitions": "Couplings are for H = S·A·I, with the state's whole spin S, and include the sign of the isotope's magnetic moment. The isotropic part a is the contact term. The axial part b is half of the dipolar principal value of largest size, so an axial tensor has a + 2b along its axis and a − b across it. At g = 2, 28.0 MHz splits a line by 1 mT. Vzz is the electric field gradient's principal value of largest size, and η is |Vxx − Vyy|/|Vzz|. In the methods other than HSE06, b and Vzz are from the principal values whose axes lie nearest to HSE06's. An atom's spin is the net spin, in electrons, of all the space that is nearer to it than to any other atom, so a vacancy's is shared among its neighbours. The parts by angular momentum are those within its PAW sphere, which misses much of a diffuse orbital and can take in some of a neighbour's. Places are in Å from the defect's middle. They and the axes are in the Cartesian frame of the primitive cell below. A small v is a vacancy.", "notes": ["The quadrupole coupling of Li may be somewhat too large. "], "structure_in_HSE06": {"in_words": "One Li lies on a 4-fold site of Ga, with 4 N at 1.91 to 2.33 Å.", "atoms_as_element_x_y_z_spin": ["Li 0.00 0.00 0.00 0.06", "N -0.12 1.84 -0.50 0.06", "N 1.53 -1.03 -0.50 0.06", "N -1.88 -1.09 -0.57 0.76", "N -0.11 -0.06 2.32 0.76"]}, "spin_on_all_atoms_by_element": {"HSE06": {"Ga": -0.04, "Li": 0.06, "N": 1.98}, "DD-PBE0": {"Ga": -0.03, "Li": 0.05, "N": 1.98}, "r²SCAN": {"Ga": -0.05, "Li": 0.04, "N": 2.01}, "PBEsol": {"Ga": 0.01, "Li": 0.04, "N": 1.96}, "PBEsol on the mesh": {"Ga": 0.01, "Li": 0.04, "N": 1.94}}, "isotopes": {"⁷Li": {"I": "3/2", "γ/2π_MHz/T": 16.548, "Q_barn": -0.04, "natural_abundance_percent": 92.41, "tests_on_radicals": {"with s-like spin": {"all_electron_a_in_HSE06_MHz": 385, "VASP's_error_percent": {"HSE06": -5, "r²SCAN": -7, "PBEsol": -4}}}}, "⁶⁹Ga": {"I": "3/2", "γ/2π_MHz/T": 10.248, "Q_barn": 0.171, "natural_abundance_percent": 60.108, "tests_on_radicals": {"with s-like spin": {"all_electron_a_in_HSE06_MHz": 1783, "VASP's_error_percent": {"HSE06": -1, "r²SCAN": -3, "PBEsol": 0}}, "with pure p spin": {"all_electron_a_in_HSE06_MHz": -310, "VASP's_error_percent": {"HSE06": 22, "r²SCAN": 31, "PBEsol": 5}}, "VASP's_error_in_b_in_HSE06_percent": -2}}, "¹⁴N": {"I": "1", "γ/2π_MHz/T": 3.078, "Q_barn": 0.02044, "natural_abundance_percent": 99.632, "tests_on_radicals": {"with s-like spin": {"all_electron_a_in_HSE06_MHz": 127, "VASP's_error_percent": {"HSE06": 2, "r²SCAN": 13, "PBEsol": 5}}, "with pure p spin": {"all_electron_a_in_HSE06_MHz": 26.2, "VASP's_error_percent": {"HSE06": 6, "r²SCAN": 67, "PBEsol": 22}}, "VASP's_error_in_b_in_HSE06_percent": 3}}}, "about_the_shells": "No symmetry was imposed on the runs. The approximate point group has those of the crystal's operations that keep the nearby atoms within 0.07 Å (0.2 Å in a flexible network, if its bonds match), and the main spins and their couplings within 15%, in HSE06 or on a mesh if one was run. Spins and tensors are averaged over it, since the supercell and its k-point often have less symmetry than the defect. Where they split like nuclei by more than that, the group found is too low. A shell is the nuclei of one element that lie about as far from the defect's middle and whose principal values match within about 5% of the largest, by symmetry or by chance. Its values are their mean, and its place, neighbours and axis are those of one of them. Only the defect's own atoms, those with the most spin and the most strongly coupled are given, and none that lies nearly as close to the defect's image in the next cell. The values are for one frozen structure, whose spin can be gathered on fewer atoms than ESR finds. A real centre that hops or tunnels between like distortions shows their average, and one on another of the host's sites may differ.", "approximate_point_group": "Cs", "shells": [{"nucleus": "⁷Li", "count": 1, "role": "the defect's own", "place_Å": "0.00 0.00 0.00", "from_the_nearest_atom_with_the_most_spin_Å": 2.25, "neighbours": "4 N at 1.91 to 2.33 Å", "spin_on_each_atom": {"HSE06": 0.058, "DD-PBE0": 0.053, "r²SCAN": 0.044, "PBEsol": 0.038, "PBEsol on the mesh": 0.044}, "spin_in_its_sphere_in_HSE06": {"s": -0.001, "p": 0.006}, "isotropic_a_MHz": {"HSE06": -6.61, "DD-PBE0": -7.97, "PBEsol": -4.85, "PBEsol on the mesh": -5.65}, "axial_b_MHz": {"HSE06": -1.49, "DD-PBE0": -1.34, "r²SCAN": -1.13, "PBEsol": -0.7, "PBEsol on the mesh": -0.76}, "principal_values_in_HSE06_MHz": [-9.58, -5.67, -4.57], "axis_of_b_in_HSE06": "-0.50 0.87 0.00", "quadrupole_coupling_eQVzz/h_MHz": {"HSE06": 0.42, "DD-PBE0": 0.4, "r²SCAN": 0.39, "PBEsol": 0.31, "PBEsol on the mesh": 0.32}, "η_in_HSE06": 0.42}, {"nucleus": "⁶⁹Ga", "count": 3, "place_Å": "-1.68 -2.88 0.16", "from_the_nearest_atom_with_the_most_spin_Å": 1.94, "neighbours": "4 N at 1.92 to 1.94 Å", "spin_on_each_atom": {"HSE06": -0.005, "DD-PBE0": -0.005, "r²SCAN": -0.006, "PBEsol": -0.001, "PBEsol on the mesh": -0.001}, "spin_in_its_sphere_in_HSE06": {"s": -0.006, "p": -0.01, "d": 0.01}, "isotropic_a_MHz": {"HSE06": -51.8, "DD-PBE0": -49.3, "r²SCAN": -50.4, "PBEsol": -35.3, "PBEsol on the mesh": -36.2}, "axial_b_MHz": {"HSE06": 0.69, "DD-PBE0": 0.84, "r²SCAN": 0.81, "PBEsol": 0.97, "PBEsol on the mesh": 1.05}, "principal_values_in_HSE06_MHz": [-53.0, -52.0, -50.4], "axis_of_b_in_HSE06": "0.28 0.96 -0.06", "quadrupole_coupling_eQVzz/h_MHz": {"HSE06": 13.3, "DD-PBE0": 12.6, "r²SCAN": 11.4, "PBEsol": 9.71, "PBEsol on the mesh": 10.1}, "η_in_HSE06": 0.44}, {"nucleus": "¹⁴N", "count": 2, "role": "the one with the most spin in HSE06", "place_Å": "-0.11 -0.06 2.32", "neighbours": "3 Ga at 1.95 Å and 1 Li at 2.33 Å", "spin_on_each_atom": {"HSE06": 0.761, "DD-PBE0": 0.714, "r²SCAN": 0.65, "PBEsol": 0.479, "PBEsol on the mesh": 0.517}, "spin_in_its_sphere_in_HSE06": {"s": 0.019, "p": 0.503}, "isotropic_a_MHz": {"HSE06": 13.3, "DD-PBE0": 11.7, "r²SCAN": 22.0, "PBEsol": 7.14, "PBEsol on the mesh": 7.64}, "core's_part_of_a_in_HSE06_MHz": -18.0, "axial_b_MHz": {"HSE06": 17.6, "DD-PBE0": 16.6, "r²SCAN": 15.2, "PBEsol": 10.5, "PBEsol on the mesh": 11.6}, "principal_values_in_HSE06_MHz": [48.5, -4.53, -4.13], "axis_of_b_in_HSE06": "-0.02 -0.01 1.00", "quadrupole_coupling_eQVzz/h_MHz": {"HSE06": 4.29, "DD-PBE0": 3.88, "r²SCAN": 3.2, "PBEsol": 1.51, "PBEsol on the mesh": 1.91}, "η_in_HSE06": 0.04}, {"nucleus": "⁶⁹Ga", "count": 3, "place_Å": "-1.69 -0.98 -2.52", "from_the_nearest_atom_with_the_most_spin_Å": 1.96, "neighbours": "4 N at 1.92 to 1.96 Å", "spin_on_each_atom": {"HSE06": -0.006, "DD-PBE0": -0.005, "r²SCAN": -0.006, "PBEsol": -0.001, "PBEsol on the mesh": -0.001}, "spin_in_its_sphere_in_HSE06": {"s": -0.005, "p": -0.011, "d": 0.009}, "isotropic_a_MHz": {"HSE06": -47.0, "DD-PBE0": -45.0, "r²SCAN": -46.8, "PBEsol": -33.9, "PBEsol on the mesh": -34.7}, "axial_b_MHz": {"HSE06": 0.63, "DD-PBE0": 0.74, "r²SCAN": 0.77, "PBEsol": 0.99, "PBEsol on the mesh": 1.02}, "principal_values_in_HSE06_MHz": [-47.9, -47.4, -45.8], "axis_of_b_in_HSE06": "-0.64 -0.37 0.67", "quadrupole_coupling_eQVzz/h_MHz": {"HSE06": 15.8, "DD-PBE0": 15.0, "r²SCAN": 13.6, "PBEsol": 11.5, "PBEsol on the mesh": 12.0}, "η_in_HSE06": 0.38}, {"nucleus": "⁶⁹Ga", "count": 2, "place_Å": "-0.11 1.78 -2.41", "from_the_nearest_atom_with_the_most_spin_Å": 3.84, "neighbours": "4 N at 1.91 to 1.96 Å", "spin_on_each_atom": {"HSE06": 0.0, "DD-PBE0": 0.001, "r²SCAN": 0.001, "PBEsol": 0.002, "PBEsol on the mesh": 0.003}, "spin_in_its_sphere_in_HSE06": {"s": -0.001, "p": 0.001, "d": 0.001}, "isotropic_a_MHz": {"HSE06": -5.78, "DD-PBE0": -7.29, "r²SCAN": -11.5, "PBEsol": -10.8, "PBEsol on the mesh": -9.94}, "axial_b_MHz": {"HSE06": 0.64, "DD-PBE0": 0.79, "r²SCAN": 0.93, "PBEsol": 1.25, "PBEsol on the mesh": 1.21}, "principal_values_in_HSE06_MHz": [-6.63, -6.21, -4.5], "axis_of_b_in_HSE06": "-0.06 0.10 0.99", "quadrupole_coupling_eQVzz/h_MHz": {"HSE06": -13.0, "DD-PBE0": -12.6, "r²SCAN": -12.0, "PBEsol": -11.9, "PBEsol on the mesh": -11.5}, "η_in_HSE06": 0.03}, {"nucleus": "⁶⁹Ga", "count": 1, "place_Å": "-4.88 -2.82 0.14", "from_the_nearest_atom_with_the_most_spin_Å": 3.54, "neighbours": "4 N at 1.94 to 1.95 Å", "spin_on_each_atom": {"HSE06": -0.002, "DD-PBE0": -0.002, "r²SCAN": -0.002, "PBEsol": -0.001, "PBEsol on the mesh": -0.001}, "spin_in_its_sphere_in_HSE06": {"s": -0.001, "p": -0.001, "d": 0.001}, "isotropic_a_MHz": {"HSE06": -6.2, "DD-PBE0": -6.58, "r²SCAN": -8.52, "PBEsol": -7.77, "PBEsol on the mesh": -7.63}, "axial_b_MHz": {"HSE06": 0.25, "DD-PBE0": 0.25, "r²SCAN": 0.28, "PBEsol": 0.25, "PBEsol on the mesh": 0.27}, "principal_values_in_HSE06_MHz": [-6.5, -6.4, -5.69], "axis_of_b_in_HSE06": "0.86 0.50 -0.10", "quadrupole_coupling_eQVzz/h_MHz": {"HSE06": -1.83, "DD-PBE0": -1.69, "r²SCAN": -1.38, "PBEsol": -0.87, "PBEsol on the mesh": -1.05}, "η_in_HSE06": 0.8}, {"nucleus": "⁶⁹Ga", "count": 2, "place_Å": "-1.68 2.70 0.13", "from_the_nearest_atom_with_the_most_spin_Å": 3.86, "neighbours": "4 N at 1.89 to 1.97 Å", "spin_on_each_atom": {"HSE06": -0.002, "DD-PBE0": -0.002, "r²SCAN": -0.002, "PBEsol": -0.001, "PBEsol on the mesh": -0.001}, "spin_in_its_sphere_in_HSE06": {"s": -0.001, "p": -0.001}, "isotropic_a_MHz": {"HSE06": -5.36, "DD-PBE0": -6.77, "r²SCAN": -10.4, "PBEsol": -11.1, "PBEsol on the mesh": -11.0}, "axial_b_MHz": {"HSE06": 0.21, "DD-PBE0": 0.23, "r²SCAN": 0.27, "PBEsol": 0.28, "PBEsol on the mesh": 0.35}, "principal_values_in_HSE06_MHz": [-5.71, -5.45, -4.93], "axis_of_b_in_HSE06": "-0.28 0.94 -0.20", "quadrupole_coupling_eQVzz/h_MHz": {"HSE06": -17.9, "DD-PBE0": -17.5, "r²SCAN": -17.0, "PBEsol": -16.8, "PBEsol on the mesh": -16.5}, "η_in_HSE06": 0.34}, {"nucleus": "¹⁴N", "count": 2, "place_Å": "1.53 -1.03 -0.50", "from_the_nearest_atom_with_the_most_spin_Å": 3.4, "neighbours": "3 Ga at 1.89 to 1.91 Å and 1 Li at 1.91 Å", "spin_on_each_atom": {"HSE06": 0.058, "DD-PBE0": 0.072, "r²SCAN": 0.089, "PBEsol": 0.101, "PBEsol on the mesh": 0.111}, "spin_in_its_sphere_in_HSE06": {"s": 0.002, "p": 0.043}, "isotropic_a_MHz": {"HSE06": 2.4, "DD-PBE0": 2.4, "r²SCAN": 3.69, "PBEsol": 1.99, "PBEsol on the mesh": 2.25}, "core's_part_of_a_in_HSE06_MHz": -1.54, "axial_b_MHz": {"HSE06": 1.3, "DD-PBE0": 1.61, "r²SCAN": 1.94, "PBEsol": 2.0, "PBEsol on the mesh": 2.32}, "principal_values_in_HSE06_MHz": [5.01, 1.42, 0.78], "axis_of_b_in_HSE06": "0.86 -0.14 -0.48", "quadrupole_coupling_eQVzz/h_MHz": {"HSE06": -1.8, "DD-PBE0": -1.74, "r²SCAN": -1.7, "PBEsol": -1.69, "PBEsol on the mesh": -1.54}, "η_in_HSE06": 0.08}], "agreement_between_methods": {"about": "Each is against HSE06. The overlap is 1 − Σ|s − s′|/Σ(|s| + |s′|) over all atoms, and is 1 where their spins are the same. The counts and the mean are over the shells above that have a principal value of 5 MHz or more in HSE06, and the mean is of the changes' sizes, in the principal value whose axis lies nearest to that of HSE06's largest.", "DD-PBE0": {"overlap_of_the_atoms'_spins": 0.95, "shells_with_the_same_sign_of_a": "8 of 8", "same_strongest_shell": true, "mean_change_in_the_largest_principal_value_percent": 12}, "r²SCAN": {"overlap_of_the_atoms'_spins": 0.88, "shells_with_the_same_sign_of_a": "7 of 7", "same_strongest_shell": false, "mean_change_in_the_largest_principal_value_percent": 40}, "PBEsol": {"overlap_of_the_atoms'_spins": 0.72, "shells_with_the_same_sign_of_a": "8 of 8", "same_strongest_shell": true, "mean_change_in_the_largest_principal_value_percent": 46}}, "host_crystal": {"space_group": "P6_3mc", "primitive_cell_Å": ["3.1839 0.0000 0.0000", "-1.5920 2.7574 0.0000", "0.0000 0.0000 5.1846"], "supercell_matrix": [[3, -1, 1], [-2, -3, 2], [1, -2, -2]], "nearest_image_Å": 12.6}, "run_times": ["a rough start in PBEsol or PBEsol+U, an HSE06 relaxation, and the couplings in HSE06 and then in the three other methods, and in PBEsol on a mesh, in VASP (156 atoms): 8,857 s on 32 vCPUs (AMD EPYC)."]}